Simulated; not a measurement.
{"formula": "Sc5In2Bi", "space_group": "I4/mcm", "property": "orbital make-up of the electronic states", "method": {"name": "r²SCAN, with Löwdin's projections of the states", "program": "our DFT code", "known_error": "In our tests on 61 crystals, our DFT code and VASP agreed within 0.05 eV on a centre and 1 point on a share nine times in ten, but another choice of orbitals often changes a share by 10 to 60% of itself, and typically moves a centre by 0.1 eV, or by 0.3 for an early metal's d and 0.7 for a metal's p."}, "notes": ["Our DFT code projects the states on free atoms' orbitals, made orthogonal by Löwdin's method, and our own script averages over energy, so counts and shares are approximate.", "A shell's centre is the mean energy of the middle 80% of its filled states, over all its element's atoms, and its marks are the means around their 10% and 90% points. Its count includes its share of the bonds, so a formally empty shell has one too.", "Energies are from the Fermi level, and states are counted down to −17 eV. A shell may have gaps between its marks, so its centre is a mean and needn't be a level. Weight in a distant band can pull a mark far out, and the centre too.", "Densities of states are of both spins, and are converged to about 5%, except beside narrow peaks and in dips. Those at the Fermi level are averaged over about 0.1 eV, so beside a steep edge they take in its tail.", "The rest of the states lies in shells that aren't named, such as most elements' outer s, or in no orbital, as between the atoms. Most metals' empty p shells aren't projected on, so their neighbours' counts and shares take in part of that weight.", "The d shell of Sc is wide enough to take in part of the neighbours' states, so its weight in the filled states and at the Fermi level can be too high.", "These states are calculated without spin–orbit coupling, which would split Bi 6p and In 5p."], "caution": "The crystal's structure or ground state is in some doubt; see the notes after the results.", "structure": {"cell": {"a": 7.917, "c": 12.168}, "sites": [["Sc", "4c", 0, 0, 0], ["Sc", "16l", 0.1506, 0.6506, 0.1513], ["In", "8h", 0.3518, 0.8518, 0], ["Bi", "4a", 0, 0, 0.25]], "relaxed_in": "r²SCAN", "starting_structure": "a calculated one from the Alexandria database"}, "values": {"filled_shells": {"Sc 3d": {"electrons_per_atom": 1.8, "centre_eV": -1.44, "lower_mark_eV": -4.4, "upper_mark_eV": -0.2}, "In 5s": {"electrons_per_atom": 1.3, "centre_eV": -5.93, "lower_mark_eV": -7.3, "upper_mark_eV": -3.0}, "In 5p": {"electrons_per_atom": 2.7, "centre_eV": -2.05, "lower_mark_eV": -4.7, "upper_mark_eV": -0.7}, "Bi 6s": {"electrons_per_atom": 1.7, "centre_eV": -11.7, "lower_mark_eV": -11.8, "upper_mark_eV": -9.9}, "Bi 6p": {"electrons_per_atom": 3.9, "centre_eV": -3.3, "lower_mark_eV": -4.6, "upper_mark_eV": -1.5}}, "states_at_the_fermi_level_per_eV_per_atom": 0.69, "mean_states_per_eV_per_atom_in_ranges_from_the_fermi_level": {"−1.5 to 0 eV": 0.76, "−0.3 to 0 eV": 0.67, "0 to 0.3 eV": 1.17, "0 to 1.5 eV": 1.09}, "shares_at_the_fermi_level_percent": {"Sc 3d": 83, "In 5p": 7, "Bi 6p": 1, "the rest": 9}, "states_at_the_fermi_level_per_eV_per_atom_of_its_element": {"Sc 3d": 0.91, "In 5s": 0.011, "In 5p": 0.19, "Bi 6s": 0.014, "Bi 6p": 0.047}}, "ground_state": {"method": "r²SCAN", "program": "our DFT code", "energy_above_hull_meV_per_atom": 61, "magnetic_order": "none"}, "notes_on_the_results": {"notes": ["Within 1.5 eV of the Fermi level the density of states, per eV and atom and averaged over about 0.1 eV, is highest (1.48) at the upper end of that range. Within 1.5 eV of the Fermi level it is lowest (0.33) at −0.60 eV.", "The remaining notes are on the crystal's structure and ground state.", "Started from a learned potential's guess instead, DFT relaxes the crystal into another form, with space group I4/mcm and 23.95 Å³ per atom, which is 6 meV per atom lower, and which the energy above the hull doesn't count."]}, "run_times": {"this_property": ["Our DFT code, r²SCAN single point with density of states (16 atoms, 6×6×6 k-mesh, 11×11×11 k-mesh for the density of states): 47 s on 16 vCPUs (AMD EPYC)."]}}